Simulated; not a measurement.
{"material": "amorphous Ca₅₄B₂₄Si₁₅Zr₇", "nominal_atomic_percent": {"B": 24.0, "Ca": 54.0, "Si": 15.0, "Zr": 7.0}, "how_its_cells_were_made": "The learned potential PET-MAD-S 1.6 cooled 6 melts of about 100 atoms (starting temperature 2600 to 2900 K) at 72 to 80 K/ps, with its pressure corrected to DFT's, to 45% of their starting temperature, and then to 300 K in a few ps. VASP, in r²SCAN at one k-point, without spin, then relaxed each glass's atoms and volume at 0 K. So fast a quench leaves more disorder than a real glass has, and the composition may really crystallise or unmix.", "cell": "Number 5 of 6. One cell's values scatter about the glass's.", "atoms_in_the_cell": {"B": 24, "Ca": 54, "Si": 15, "Zr": 7}, "structure": {"method": "A learned potential's quench, relaxed in r²SCAN by VASP.", "cubic_cell_side_angstrom": 13.922, "positions_angstrom": {"B": [[3.28, 12.58, 1.51], [2.69, 11.08, 1.24], [0.12, 10.5, 11.27], [7.91, 10.15, 13.31], [9.51, 10.35, 12.75], [9.57, 2.3, 12.0], [2.52, 6.8, 12.21], [2.71, 5.95, 1.14], [3.06, 0.17, 0.9], [0.0, 9.32, 10.08], [10.64, 11.64, 12.95], [11.05, 10.16, 13.68], [12.24, 8.9, 13.57], [1.42, 10.94, 12.22], [2.77, 9.82, 12.48], [11.91, 3.74, 10.5], [1.88, 10.38, 13.84], [12.35, 7.57, 12.5], [1.18, 6.88, 1.14], [9.97, 11.44, 11.38], [10.8, 3.11, 11.43], [11.69, 9.35, 1.21], [3.02, 8.36, 11.62], [1.85, 6.29, 13.62]], "Ca": [[5.92, 2.24, 5.99], [10.41, 5.96, 10.79], [8.58, 9.32, 10.49], [1.93, 3.04, 4.81], [5.2, 1.02, 12.93], [10.79, 8.05, 3.62], [11.57, 8.75, 8.04], [1.26, 13.33, 2.84], [2.69, 13.58, 9.99], [5.28, 5.66, 6.13], [13.75, 2.07, 9.78], [9.65, 7.87, 13.89], [6.9, 12.39, 5.17], [3.4, 4.26, 12.98], [1.78, 6.89, 9.5], [5.95, 11.67, 0.97], [12.06, 2.99, 0.11], [11.71, 0.12, 2.41], [0.18, 7.16, 5.9], [3.39, 8.83, 6.82], [6.95, 3.69, 11.35], [0.14, 10.84, 5.49], [7.89, 4.55, 3.03], [6.55, 6.53, 9.44], [1.07, 1.2, 13.25], [9.69, 2.45, 9.16], [13.01, 0.69, 6.26], [5.51, 9.6, 12.02], [7.95, 9.0, 6.7], [3.62, 3.5, 8.93], [6.28, 0.72, 9.29], [5.4, 11.07, 8.62], [12.38, 4.05, 4.08], [2.6, 6.84, 3.53], [9.42, 1.59, 4.97], [6.5, 8.28, 3.45], [12.65, 4.89, 8.27], [13.27, 11.96, 9.12], [3.13, 13.62, 6.35], [0.61, 9.38, 2.14], [3.67, 10.86, 3.75], [9.15, 4.27, 13.7], [8.45, 1.13, 0.63], [11.07, 0.07, 11.76], [10.58, 11.61, 5.17], [9.43, 12.34, 8.88], [13.28, 11.61, 13.73], [3.6, 8.39, 0.54], [8.98, 5.31, 6.75], [6.21, 6.28, 13.83], [13.81, 5.11, 11.92], [9.37, 11.13, 1.5], [4.98, 0.75, 2.71], [4.39, 4.29, 2.43]], "Si": [[0.1, 2.03, 2.32], [7.01, 8.98, 0.72], [10.8, 5.31, 1.95], [6.65, 3.8, 8.34], [4.39, 6.69, 11.46], [5.22, 12.43, 11.25], [8.22, 0.97, 11.53], [4.27, 8.36, 9.68], [2.52, 2.03, 1.66], [2.03, 11.4, 7.8], [12.92, 7.54, 10.48], [10.21, 2.93, 2.4], [0.67, 9.36, 8.08], [6.32, 3.41, 0.45], [12.09, 10.8, 2.75]], "Zr": [[11.73, 9.8, 11.42], [0.76, 8.46, 12.57], [12.76, 6.85, 0.82], [7.95, 12.25, 12.17], [1.02, 4.43, 1.47], [3.17, 12.21, 13.1], [2.36, 10.2, 10.19]]}}, "density": {"method": "The volume that VASP's r²SCAN gave after the learned potential's quench.", "known_error": "Against 31 measured amorphous metals it was 3% high on average, and its root-mean-square error in a change was 9%.", "g_per_cm3": 2.14}, "resistivity": {"method": "Calculated by the Kubo–Greenwood formula, in r²SCAN without spin, by our plane-wave PAW DFT code, at 500 eV on a shifted 3×3×3 mesh. The formula's delta function is broadened to a half-width of 0.1 eV at 1/e of its height. The conductivity is averaged over the axes. The structure is VASP's relaxed one, with no thermal motion, so the temperature enters only by the Fermi function. Spin–orbit coupling, localisation beyond the cell, and a real sample's impurities, voids and surfaces are left out.", "known_error": "It narrowly missed our bar on 93 measured amorphous metals with under 40% of Mn, Fe and Co. It was about 10% low on average, and the root-mean-square error of the logarithm was 26% (32% among films), against 53% for one constant. By a split made afterwards, the 71 that are based on transition metals give 21% against 28%, with 83% of clearly different pairs in the right order, where our bar is 85%. All ten that measure over 300 µΩ cm came out at 0.4 to 0.7 of that. Only one of the 93 held nitrogen, and none was a boride or phosphide of an early transition metal.", "at_300_k_microohm_cm": 272.0, "at_other_broadenings_microohm_cm": {"0.05 eV": 285.0, "0.2 eV": 270.0, "0.4 eV": 285.0}, "notes_on_the_results": {"cautions": ["The ten checked alloys that were calculated at over 200 µΩ cm came out at 0.5 to 1.4 of their measured values, and mostly too low."]}}, "density_of_states": {"method": "Our sums over the same levels, in r²SCAN without spin, by our plane-wave PAW DFT code, each broadened by exp(−x²/s²) with s = 0.15 eV, and counting both spins.", "known_error": "It wasn't checked against measurements. A measured Sommerfeld coefficient is larger than the bare one, by the electrons' coupling to vibrations and spins.", "at_the_fermi_level_per_ev_and_atom": 0.57}, "run_times": ["r²SCAN ground state and Kubo–Greenwood sums in our DFT code (100 atoms): 322 s on 16 vCPUs (AMD EPYC)."]}